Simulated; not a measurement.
{"formula": "CaLa2YSe4", "space_group": "P2/m", "property": "Bader charges", "method": {"name": "r²SCAN+rVV10, with Bader's analysis of the density", "program": "our DFT code", "known_error": "In our tests on over 100 crystals, our DFT code's and VASP's mean charges of an element differed by 0.01 e in the median, and by about 0.3 e at most, in perchlorates, where our DFT code's match a calculation with all the electrons."}, "notes": ["A Bader charge is not an oxidation state: in a salt it's usually smaller, and in an alloy it also counts how the atoms share the space.", "Our own script averages the atoms' charges, and gives any maximum of the density on a bond between two like atoms of a non-metal or metalloid to those atoms.", "Electrons between the atoms, as in an electride, count as an atom's unless the density has a maximum there."], "values": {"mean_charges_e": {"Ca": 1.43, "La": 1.5, "Y": 1.78, "Se": -1.55}, "mean_basin_volumes_Å3": {"Ca": 13.5, "La": 23.7, "Y": 16.2, "Se": 33.2}}, "structure": {"cell": {"a": 7.245, "b": 4.171, "c": 7.349, "beta": 109.07}, "sites": [["Ca", "1a", 0, 0, 0], ["La", "1f", 0, 0.5, 0.5], ["La", "1g", 0.5, 0, 0.5], ["Y", "1e", 0.5, 0.5, 0], ["Se", "2m", 0.2574, 0, 0.7684], ["Se", "2n", 0.2462, 0.5, 0.2329]], "relaxed_in": "r²SCAN+rVV10", "starting_structure": "a calculated one from the Alexandria database"}, "ground_state": {"method": "r²SCAN+rVV10", "program": "our DFT code", "energy_above_hull_meV_per_atom": 27, "magnetic_order": "none"}, "run_times": {"this_property": ["Our DFT code, r²SCAN+rVV10 single point with Bader charges (8 atoms, 420 k-points): 15 s on 16 vCPUs (AMD EPYC)."]}}